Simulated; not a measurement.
{"formula": "AgCrTiS4", "space_group": "I2_12_12_1", "property": "vacancy", "of": {"defect": "Ti vacancy", "charge": 0}, "method": {"name": "r²SCAN supercell, relaxed in a fixed cell", "program": "dft", "known_error": "In 25 pure metals the vacancy's energy was 0.3 eV from the measured one on average and up to 1.1 eV off, and five vacancies other than O's in compounds with a gap were 0.2 to 1.1 eV too low; no alloy or metallic compound was checked, and of magnetic compounds only two oxides, whose O vacancies were 0.3 and 0.9 eV too high."}, "notes": ["It is in an antiferromagnetic supercell of 84 atoms that repeats every 10.3 Å.", "In the compound the chemical potential of Ti is at most its element's, and wherever it is lower, the vacancy costs less by as much.", "This functional tends to spread holes that may really be localised, with a distortion and a deep level, and no starting structure was made to localise a single one.", "Only the neutral defect was calculated, though in a crystal with a gap a charged one may cost less.", "The remaining notes are on the crystal's structure and ground state.", "r²SCAN can choose the wrong magnetic order, or give one to a crystal that really has none."], "caution": "Some of these results are doubtful; see the notes after them.", "values": {"formation_energy_with_its_atom_put_in_its_element_eV": 6.75, "the_same_with_no_atom_moved_eV": 7.57, "element_as": "ω-Ti (space group P6/mmm, lower in r²SCAN than its usual form)", "change_of_net_moment_muB": 0.0}, "structure": {"cell": {"a": 7.219, "b": 7.321, "c": 10.19}, "sites": [["Ag", "4c", 0, 0.25, 0.1274], ["Cr", "4a", 0.4984, 0, 0.25], ["Ti", "4b", 0.25, 0.7665, 0], ["S", "8d", 0.0031, 0.4764, 0.5114], ["S", "8d", 0.2201, 0.2516, 0.7376]], "relaxed_in": "r²SCAN", "starting_structure": "a calculated one from the Materials Project"}, "ground_state": {"method": "r²SCAN", "program": "dft", "energy_above_hull_meV_per_atom": 4, "magnetic_order": "antiferromagnetic"}, "notes_on_the_results": {"notes": ["Relaxing moves the nearest atoms: 6 S by 0.10 to 0.25 Å outwards.", "The crystal's gap in r²SCAN is 0.19 eV, and the vacancy leaves 4.0 holes in the valence band or near it. Electrons or holes crowd the band of so small a cell, and an estimate of that, 0.14 eV, has been taken off the energy. Even so, the vacancy's energy can lie 0.5 eV from a lone one's.", "A learned potential (PET-OMat) gave DFT its first guess. It also pushed the atoms around this vacancy to look for other minima, and the lowest that it reached in that way led DFT to a higher form. From the undistorted crystal, DFT reached the same energy. Nine further starting structures for DFT had a new bond or two between the vacancy's anions, or one anion moved into the empty site. Those gave no clearly lower form. Also relaxed: the same site from a starting structure with an anion in the empty site, 0.02 eV higher, but 0.12 eV lower without our estimates for crowded bands (its largest move is S's 2.12 Å and its shortest new contact is S–S at 2.11 Å); the same site from a starting structure with an anion in the empty site, 0.05 eV higher, but 0.09 eV lower without our estimates for crowded bands (its largest move is S's 2.09 Å and its shortest new contact is S–S at 2.11 Å); the same site from a pushed guess, 0.11 eV higher (its largest move is S's 0.66 Å and its shortest new contact is S–S at 2.15 Å); the same site from a starting structure with bonded anions, 0.15 eV higher; the same site from a starting structure with bonded anions, 0.28 eV higher; the same site from a starting structure with bonded anions, 0.34 eV higher; the same site from a starting structure with bonded anions, 0.39 eV higher; the same site from a starting structure with an anion in the empty site, 0.43 eV higher; the same site from a starting structure with bonded anions, 0.53 eV higher. A hybrid might put the form with bonded anions lowest, since a functional without exact exchange favours holes that are spread out. HSE with 34.5% exact exchange and spin–orbit coupling puts the Te–Te pair of CdTe's Cd vacancy 0.52 eV under the tetrahedral form (Kavanagh et al., arXiv:2103.00984).", "The remaining notes are on the crystal's structure and ground state.", "Calculated moments can open a gap as narrow as this crystal's in one that is really a metal, as r²SCAN's do in TaSe₂, though a real gap may also be wider."]}, "run_times": {"this_property": ["The learned potential PET-OMat, relaxations of a supercell with a vacancy (83 atoms, 1 defect position): 2.0 min on 16 vCPUs (AMD EPYC).", "r²SCAN relaxation in a fixed cell, 13 runs (8 k-points, spin-polarised): from 78 s (83 atoms, 6 steps) to 8.3 min (83 atoms, 11 steps) on 16 vCPUs, summing to 42 min.", "r²SCAN single point, 14 runs (spin-polarised): from 36 s (83 atoms, 8 k-points) to 6.5 min (83 atoms, 36 k-points) on 16 vCPUs, summing to 30 min.", "r²SCAN single point (28 atoms, 24 k-points, spin-polarised): 36 s on 4 vCPUs (AMD EPYC).", "Together these used 20 vCPU-hours.", "Its runs, timed or not, include those on the perfect crystal, but not any shared ones behind its element's energy."]}}